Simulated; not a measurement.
{"subject": "Diffusion of one W adatom at a B step (with a triangular microfacet) of Rh(111)", "series": ["Adatoms at a B step (with a triangular microfacet) of Rh(111), in which the adatom changes", "W adatoms at a B step (with a triangular microfacet) of metals' close-packed faces, in which the substrate's metal changes"], "substrate": "The cell has Rh₉₆ and one adatom, in 10.69 × 12.54 Å at 90°, and is 24.7 Å high. It was cut from the fcc crystal (a = 3.780 Å in PBEsol), with close-packed rows along x, and its lowest 48 atoms are held. The slab is the vicinal (3 3 2) face, whose straight steps have no kinks and lie only five or six rows apart. The clean slab was relaxed in each semilocal method, also from one random shake, which found nothing lower by over 0.02 eV. No other reconstruction was tried, whatever the real face does.", "method": {"PBEsol": "Plane-wave PAW in the DFT code, with a cutoff of 420 eV (the middle of a smooth one), 3 × 3 k-points centred on Γ, Gaussian smearing of 0.15 eV extrapolated to zero, and a dipole correction. Sites and saddles were run without spin, unless a test of each found a lower magnetic state. Each site and saddle is converged to 0.03 eV/Å on DFT's own forces, and each saddle's DFT curvature along its path is negative or nearly zero, unless a doubt says otherwise. Forces had an SCF tolerance of 1e-6 eV an atom, which is looser than the default. Each energy had the default, and the program's search for lower electronic states. In a magnetic slab that search keeps the order of the slab's moments.", "r²SCAN+rVV10": "Converged in the same way at its own lattice constant (+0.2%), with a cutoff of 450 eV. Its points began at PBEsol's, and it had no search of its own for other sites or paths.", "RPBE": "Converged in the same way at its own lattice constant (+1.9%), with a cutoff of 420 eV. Its points began at PBEsol's, and it had no search of its own for other sites or paths.", "search": "The learned potential PET-MAD-S v1.6.0, corrected to this case's 35 PBEsol points, proposed the structures. From 19 unlike places it found 7 sites and traced 4 paths between sites, and 2 exchanges with one surface atom, of which DFT followed the lowest if it came within about 0.6 eV of the hops. Every energy here is DFT's, but which sites a saddle joins, and the stability of each point in other directions, rest on that corrected potential.", "left_out": "The energies have no zero-point or thermal part, and no spin–orbit coupling. The cell is neutral, and the surface has no defects but those named."}, "known_errors": ["Against 5 measured barriers along steps, r²SCAN+rVV10's median error is 35% (0.27 eV), and against 10 measured Ehrlich–Schwoebel barriers it is 0.15 eV (120% of their mean size), with 0.68 eV the worst. PBEsol's are 39% and 136%, and RPBE's 30% and 98%. Always guessing the median measured value would err by 18% and 0.05 eV (44%), so both miss our marks. It was noticed afterwards that one measured descent probably counts from a trap at the step's brink. Counted so, r²SCAN+rVV10's median error falls to 0.10 eV (85%), which still misses. Real steps have kinks, at which descent can be easier. On flat faces, mostly of metals, r²SCAN+rVV10's barriers have a median error of 26% against 87 measurements, which misses our mark of 20%.", "Against 26 measured adsorption energies of metal atoms, nearly all on metals, r²SCAN+rVV10's median error is 26% (0.53 eV; always guessing the measured median gives 15%), and it binds too strongly in 21. That misses our mark of 10%.", "A harder search from other starts, begun on another potential, was made for 7 random cases of this sort (1 slower one had not ended, and may do worse). It changed none of 27 barriers by over 0.03 eV, and 1 more had a value in only one of the searches. Rearranged structures are only met by chance, and it met one over 0.1 eV below the usual search's lowest in none of those cases.", "In 4 random cases at steps, one more layer with a finer k-mesh and more vacuum changed barriers by a mean of 0.02 eV (4% of their mean size) and at most 0.05 eV, and adsorption energies by a mean of 0.01 eV (1% or less of their mean size) and at most 0.01 eV. It changed one case's Ehrlich–Schwoebel barriers by more, from +0.09 to -0.06 eV by a hop, and from -0.07 to -0.16 by exchange. Wider terraces weren't tried. "], "meanings": "An adsorption energy is from the clean slab and the free atom, and is negative where the atom binds. The terrace's hop runs along the step, between the first and second rows behind the edge's own. A barrier for descending counts from the lowest site at the brink, or from the terrace's if the brink has none. An Ehrlich–Schwoebel barrier is the descent's saddle less that of the terrace's hop. In an exchange the adatom takes the place of an atom of the edge, and pushes it out to the step's foot. Exchange on the terrace and along the foot isn't covered, though on some (100) faces it is the terrace's easier move.", "doubts": ["Some of these results are doubtful; see the notes after them."], "energies_eV": {"barrier for hopping on the terrace": {"PBEsol": 0.449, "r²SCAN+rVV10": 0.454, "RPBE": 0.413}, "barrier for hopping along the step's foot": {"PBEsol": 0.655, "r²SCAN+rVV10": 0.546, "RPBE": 0.431}, "barrier for descending by a hop": {"PBEsol": 0.95, "r²SCAN+rVV10": 0.921, "RPBE": 0.91}, "Ehrlich–Schwoebel barrier, by a hop": {"PBEsol": 0.991, "r²SCAN+rVV10": 0.938, "RPBE": 0.89}, "barrier for descending by exchange": {"PBEsol": 0.062, "r²SCAN+rVV10": 0.064, "RPBE": 0.081}, "Ehrlich–Schwoebel barrier, by exchange": {"PBEsol": 0.102, "r²SCAN+rVV10": 0.081, "RPBE": 0.061}, "energy at the step's foot, from the terrace": {"PBEsol": -1.137, "r²SCAN+rVV10": -1.132, "RPBE": -0.928}, "adsorption energy at the step's foot": {"PBEsol": -8.397, "r²SCAN+rVV10": -7.555, "RPBE": -6.84}, "adsorption energy in the rearranged structure": {"PBEsol": -9.003}}, "agreement_between_methods": ["The barrier for hopping along the step's foot spans 0.224 eV among these 3 methods, or 41% of their mean size.", "The adsorption energy at the step's foot spans 1.557 eV among these 3 methods, or 20% of their mean size.", "Of descent by a hop and descent by exchange, descent by exchange is lower in PBEsol, r²SCAN+rVV10 and RPBE.", "They agree on the sign of each energy that more than one of them gives."], "rates_per_second": {"about": "At 25, 100, 250 and 400 °C, for crossing one copy of that saddle from the site that its barrier counts from, by transition-state theory with no tunnelling or recrossing. Every method takes PBEsol's prefactors, which treat the adatom alone, on a held slab, as a quantum harmonic oscillator. The prefactors haven't been checked against measurements, and an error of 0.1 eV in a barrier changes a rate 49-fold at 25 °C and 5.6-fold at 400 °C.", "hopping on the terrace": {"prefactor": "2.8e12, 2.8e12, 2.8e12, 2.8e12 (from vibrations of 3.3, 3.4 and 5.9 THz at the site, and 4.2 and 5.7 THz across the saddle)", "PBEsol": "7.1e4, 2.4e6, 1.3e8, 1.2e9", "r²SCAN+rVV10": "5.9e4, 2.0e6, 1.2e8, 1.1e9", "RPBE": "2.9e5, 7.3e6, 2.9e8, 2.2e9", "fastest_over_slowest": "4.9, 3.6, 2.5, 2"}, "hopping along the step's foot": {"prefactor": "1.7e12, 1.7e12, 1.7e12, 1.7e12 (from vibrations of 2.2, 3.1 and 5.0 THz at the site, and 4.1 and 4.9 THz across the saddle)", "PBEsol": "1.4e1, 2.4e3, 8.4e5, 2.1e7", "r²SCAN+rVV10": "1.0e3, 7.2e4, 9.4e6, 1.4e8", "RPBE": "8.8e4, 2.6e6, 1.2e8, 1.0e9", "fastest_over_slowest": "6.1e3, 1.1e3, 1.4e2, 48"}, "descending by a hop": {"prefactor": "3.0e12, 3.0e12, 3.0e12, 3.0e12 (from vibrations of 3.5, 3.6 and 5.5 THz at the site, and 4.3 and 5.5 THz across the saddle)", "PBEsol": "2.6e-4, 4.4e-1, 2.1e3, 2.3e5", "r²SCAN+rVV10": "8.1e-4, 1.1e0, 4.0e3, 3.8e5", "RPBE": "1.2e-3, 1.5e0, 5.1e3, 4.6e5", "fastest_over_slowest": "4.7, 3.5, 2.4, 2"}, "descending by exchange": {"prefactor": "2.8e12, 2.8e12, 2.8e12, 2.8e12 (assumed to be that for hopping on the terrace, so these rates may be tenfold off or more)", "note": "The barrier is under 3 kT from 25 °C in PBEsol and r²SCAN+rVV10, and from 100 °C in RPBE. The motion is then no longer by separate hops, and the rate is only a scale.", "PBEsol": "2.5e11, 4.0e11, 7.0e11, 9.5e11", "r²SCAN+rVV10": "2.3e11, 3.8e11, 6.7e11, 9.1e11", "RPBE": "1.2e11, 2.2e11, 4.6e11, 6.8e11", "fastest_over_slowest": "2.1, 1.8, 1.5, 1.4"}}, "sites_and_saddles_in_PBEsol": {"terrace site": {"nearest_neighbours_A": "1 Rh at 2.28, 2 Rh at 2.29", "distance_beyond_the_edge's_row_A": -3.77, "height_over_the_edge's_row_A": 1.73, "most_displaced_atom_of_the_slab": "Rh, by 0.18 Å", "adatom's_Bader_charge_e": 0.73, "adatom's_Hirshfeld_moment_muB": 0.0, "change_in_the_work_function_eV": -0.56, "atoms_around_the_adatom_A": "W 0.00 0.00 0.00; Rh 0.00 1.90 -1.26; Rh -1.44 -0.54 -1.69; Rh 1.44 -0.54 -1.69; Rh 0.00 -2.78 -2.17; Rh -2.70 1.81 -1.38; Rh 2.70 1.81 -1.38; Rh 0.00 0.67 -3.76"}, "saddle on the terrace": {"energy_over_the_terrace_site_eV": 0.449, "nearest_neighbours_A": "1 Rh at 2.23, 1 Rh at 2.24, 1 Rh at 2.59", "distance_beyond_the_edge's_row_A": -3.33, "height_over_the_edge's_row_A": 1.66, "most_displaced_atom_of_the_slab": "Rh, by 0.28 Å", "adatom's_Bader_charge_e": 0.72, "adatom's_Hirshfeld_moment_muB": 0.0, "change_in_the_work_function_eV": -0.49, "adatom's_rough_share_of_the_motion_along_the_path": 0.86, "atoms_around_the_adatom_A": "W 0.00 0.00 0.00; Rh 0.83 1.59 -1.33; Rh -0.77 -1.08 -1.81; Rh -1.90 1.29 -1.19; Rh 1.99 -0.88 -1.65; Rh 0.69 0.23 -3.74; Rh -0.63 3.67 -1.04; Rh -3.37 -0.92 -1.78; Rh 3.43 1.39 -1.40; Rh 0.70 -3.22 -2.19"}, "site at the brink": {"energy_over_the_terrace_site_eV": 0.489, "nearest_neighbours_A": "1 Rh at 2.26, 2 Rh at 2.27", "distance_beyond_the_edge's_row_A": -0.64, "height_over_the_edge's_row_A": 1.57, "most_displaced_atom_of_the_slab": "Rh, by 0.27 Å", "adatom's_Bader_charge_e": 0.72, "adatom's_Hirshfeld_moment_muB": 0.0, "change_in_the_work_function_eV": -0.43, "atoms_around_the_adatom_A": "W 0.00 0.00 0.00; Rh 0.00 -1.48 -1.70; Rh -1.50 1.09 -1.31; Rh 1.50 1.09 -1.31; Rh -2.69 -1.31 -1.76; Rh 2.69 -1.31 -1.76; Rh 0.00 2.16 -3.31; Rh -1.32 -0.13 -3.73; Rh 1.32 -0.13 -3.73"}, "saddle of the descent by a hop": {"energy_over_the_terrace_site_eV": 1.44, "nearest_neighbours_A": "2 Rh at 2.20", "distance_beyond_the_edge's_row_A": 0.93, "height_over_the_edge's_row_A": 1.44, "most_displaced_atom_of_the_slab": "Rh, by 0.15 Å", "adatom's_Bader_charge_e": 0.56, "adatom's_Hirshfeld_moment_muB": 0.47, "cell's_moment_muB": 0.35, "change_in_the_work_function_eV": -0.49, "adatom's_rough_share_of_the_motion_along_the_path": 0.98, "atoms_around_the_adatom_A": "W 0.00 0.00 0.00; Rh -1.47 -0.63 -1.51; Rh 1.47 -0.64 -1.51; Rh 0.00 -2.87 -1.90; Rh 0.00 0.59 -3.44; Rh -4.04 -0.67 -1.58; Rh 4.04 -0.67 -1.58; Rh -2.68 0.61 -3.44; Rh 2.68 0.61 -3.44; Rh -2.70 -2.90 -1.92; Rh 2.70 -2.90 -1.92; Rh -1.34 2.87 -3.10; Rh 1.34 2.87 -3.10"}, "saddle of the descent by exchange": {"energy_over_the_terrace_site_eV": 0.551, "nearest_neighbours_A": "1 Rh at 2.23, 1 Rh at 2.25, 1 Rh at 2.37", "distance_beyond_the_edge's_row_A": -0.72, "height_over_the_edge's_row_A": 1.5, "most_displaced_atom_of_the_slab": "Rh, by 0.53 Å", "adatom's_Bader_charge_e": 0.72, "adatom's_Hirshfeld_moment_muB": 0.0, "change_in_the_work_function_eV": -0.42, "adatom's_rough_share_of_the_motion_along_the_path": 0.59, "atoms_around_the_adatom_A": "W 0.00 0.00 0.00; Rh -1.13 1.45 -1.25; Rh 0.47 -1.41 -1.69; Rh 1.79 0.99 -1.20; Rh -2.24 -1.20 -1.61; Rh -0.91 -0.05 -3.59; Rh 3.12 -1.28 -1.69; Rh 0.42 2.23 -3.24; Rh -3.67 1.03 -1.37; Rh 1.74 -0.07 -3.68"}, "site at the step's foot": {"energy_over_the_terrace_site_eV": -1.137, "nearest_neighbours_A": "1 Rh at 2.41, 2 Rh at 2.44, 2 Rh at 2.50", "distance_beyond_the_edge's_row_A": 2.25, "height_over_the_edge's_row_A": -0.16, "most_displaced_atom_of_the_slab": "Rh, by 0.19 Å", "adatom's_Bader_charge_e": 0.81, "adatom's_Hirshfeld_moment_muB": 0.0, "change_in_the_work_function_eV": -0.15, "atoms_around_the_adatom_A": "W 0.00 0.00 0.00; Rh 0.00 -1.02 -2.18; Rh -1.36 1.25 -1.58; Rh 1.37 1.25 -1.58; Rh -1.35 -2.09 -0.18; Rh 1.35 -2.09 -0.18; Rh -2.70 -0.98 -2.11; Rh 2.70 -0.98 -2.11; Rh 0.00 3.56 -1.34"}, "saddle along the step's foot": {"energy_over_the_terrace_site_eV": -0.481, "nearest_neighbours_A": "1 Rh at 2.29, 2 Rh at 2.38, 1 Rh at 2.43", "distance_beyond_the_edge's_row_A": 1.57, "height_over_the_edge's_row_A": -0.31, "most_displaced_atom_of_the_slab": "Rh, by 1.00 Å, with its neighbours 1 W at 2.29, 2 Rh at 2.56 Å", "adatom's_Bader_charge_e": 0.89, "adatom's_Hirshfeld_moment_muB": 0.0, "change_in_the_work_function_eV": -0.11, "adatom's_rough_share_of_the_motion_along_the_path": 0.54, "atoms_around_the_adatom_A": "W 0.00 0.00 0.00; Rh 0.00 -2.11 0.89; Rh 1.40 -0.39 -1.89; Rh -1.41 -0.39 -1.88; Rh 0.00 1.99 -1.39; Rh 2.59 -1.58 0.08; Rh -2.60 -1.58 0.08; Rh 0.00 -2.66 -2.25; Rh 2.68 1.93 -1.49; Rh -2.68 1.93 -1.49; Rh 0.00 0.77 -3.89; Rh 1.39 -3.87 -0.31; Rh -1.40 -3.87 -0.31"}, "rearranged structure": {"energy_over_the_terrace_site_eV": -1.742, "nearest_neighbours_A": "1 Rh at 2.40, 1 Rh at 2.51, 1 Rh at 2.53, 1 Rh at 2.58, 1 Rh at 2.61, 1 Rh at 2.64, 1 Rh at 2.67, 1 Rh at 2.72", "distance_beyond_the_edge's_row_A": 0.09, "height_over_the_edge's_row_A": -0.06, "most_displaced_atom_of_the_slab": "Rh, by 2.46 Å, with its neighbours 1 W at 2.40, 1 Rh at 2.55, 1 Rh at 2.61, 1 Rh at 2.67 Å", "adatom's_Bader_charge_e": 0.96, "adatom's_Hirshfeld_moment_muB": 0.0, "change_in_the_work_function_eV": -0.11, "atoms_around_the_adatom_A": "W 0.00 0.00 0.00; Rh -1.12 2.06 0.50; Rh 1.32 1.16 -1.80; Rh -0.02 -1.15 -2.25; Rh -1.36 1.14 -1.86; Rh 2.61 -0.08 0.07; Rh -1.35 -2.25 -0.27; Rh 1.32 -2.31 -0.28; Rh -2.72 -0.04 0.07; Rh 2.65 -1.15 -2.27; Rh -0.02 3.43 -1.42; Rh -2.70 -1.15 -2.28"}}, "clean_surface": {"work_function_eV": {"PBEsol": 5.09, "r²SCAN+rVV10": 5.02, "RPBE": 4.78}, "largest_Hirshfeld_moment_of_an_atom_muB": {"PBEsol": 0.0, "r²SCAN+rVV10": 0.73, "RPBE": 0.0}}, "free_atom": {"moment_muB": {"PBEsol": 6.0, "r²SCAN+rVV10": 6.0, "RPBE": 6.0}, "note": "Each is that method's lowest state, while the real atom has 4 unpaired electrons (by ASE's table)."}, "notes_on_the_results": {"doubts": ["The search met a structure in which the atom has gone beneath the surface, or displaced or reacted with its atoms, and which is 0.61 eV lower in PBEsol. So any barriers are those of a metastable adatom. In PBEsol that structure is the exchange's end.", "The clean slab is magnetic in r²SCAN+rVV10 (up to 0.73 μB on an atom), but not in PBEsol and RPBE. That magnetism may be an error of the functional, which its values then carry."]}, "run_times": ["r²SCAN+rVV10 relaxation of a bulk metal in the DFT code (1 atoms): 9 s on 8 vCPUs (AMD EPYC).", "r²SCAN+rVV10 relaxation of a clean slab (96 atoms): 7,066 s on 16 vCPUs (AMD EPYC).", "PBEsol relaxation of a bulk metal in the DFT code (1 atoms): 8 s on 8 vCPUs (AMD EPYC).", "PBEsol relaxation of a clean slab, 2 runs (96 atoms): 196 to 647 s each on 16 vCPUs (AMD EPYC).", "search for sites and paths on the learned potential PET-MAD-S v1.6.0 (97 atoms): 326 s on 8 vCPUs (Intel Xeon).", "PBEsol single points that steer the search in the DFT code, 6 runs (97 atoms): 122 to 892 s each on 16 vCPUs (Intel Xeon).", "search for sites and paths on the learned potential PET-MAD-S v1.6.0, corrected to the DFT points so far, 3 runs (97 atoms): 182 to 669 s each on 8 vCPUs (AMD EPYC, Intel Xeon).", "PBEsol points that settle a minimum, and its search for lower states, in the DFT code, 4 runs (97 atoms): 1,001 to 1,850 s each on 16 vCPUs (AMD EPYC 9755, Intel Xeon).", "PBEsol points that settle a saddle, and its search for lower states, in the DFT code, 4 runs (97 atoms): 771 to 1,715 s each on 16 vCPUs (AMD EPYC, Intel Xeon).", "PBEsol single point of a clean slab, with the search for lower states, in the DFT code (96 atoms): 812 s on 16 vCPUs (AMD EPYC).", "PBEsol states of a free atom in the DFT code (1 atoms): 13 s on 8 vCPUs (AMD EPYC).", "PBEsol single points for the adatom's vibrations in the DFT code, 6 runs (97 atoms): 274 to 1,301 s each on 16 vCPUs (AMD EPYC, Intel Xeon, Intel Xeon 6975P-C).", "r²SCAN+rVV10 single point of a clean slab, with the search for lower states, in the DFT code (96 atoms): 1,578 s on 16 vCPUs (AMD EPYC).", "r²SCAN+rVV10 states of a free atom in the DFT code (1 atoms): 31 s on 8 vCPUs (AMD EPYC).", "r²SCAN+rVV10 points that settle a minimum, and its search for lower states, in the DFT code, 3 runs (97 atoms): 1,276 to 1,661 s each on 32 vCPUs (AMD EPYC 9755, Intel Xeon).", "r²SCAN+rVV10 points that settle a saddle, and its search for lower states, in the DFT code, 4 runs (97 atoms): 1,052 to 2,159 s each on 32 vCPUs (AMD EPYC, AMD EPYC 9755, Intel Xeon).", "RPBE relaxation of a bulk metal in the DFT code (1 atoms): 8 s on 8 vCPUs (AMD EPYC).", "RPBE relaxation of a clean slab, 2 runs (96 atoms): 241 to 549 s each on 16 vCPUs (AMD EPYC).", "RPBE single point of a clean slab, with the search for lower states, in the DFT code (96 atoms): 771 s on 16 vCPUs (AMD EPYC).", "RPBE states of a free atom in the DFT code (1 atoms): 13 s on 8 vCPUs (AMD EPYC).", "RPBE points that settle a minimum, and its search for lower states, in the DFT code, 3 runs (97 atoms): 902 to 1,293 s each on 16 vCPUs (AMD EPYC 9755, Intel Xeon 6975P-C).", "RPBE points that settle a saddle, and its search for lower states, in the DFT code, 4 runs (97 atoms): 928 to 1,687 s each on 16 vCPUs (AMD EPYC, Intel Xeon)."]}